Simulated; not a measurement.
{"formula": "Bi2Te2Se", "space_group": "R-3m", "property": "shifts of the vibrations at Γ with pressure", "method": {"name": "harmonic modes at Γ, from force constants by displacements in r²SCAN+rVV10, in cells with 2% less and more volume, with the shape and atoms relaxed", "program": "The DFT code, with our own scripts for the modes and their slopes", "known_error": "In our tests on 14 insulators without moments, half of 62 measured slopes, all under 10 cm⁻¹ per GPa, were met within 0.4, and nine in ten within 1.1."}, "notes": ["A Grüneisen parameter is −d ln ν/d ln V, and a slope is that times the frequency over the bulk modulus, both at zero pressure and 0 K.", "Under 50 cm⁻¹ neither a Grüneisen parameter nor a slope counts as a value, since a small error in the forces can change them much.", "In our tests, two codes' Grüneisen parameters differed by up to 0.15 for lines above 170 cm⁻¹, and mostly by up to 0.4 for those from 90 to 150, and none under 90 was compared. For a line near 90 cm⁻¹ that pressure softens fast, they were −5.9 and −4.4.", "Polar modes are taken at their transverse frequencies.", "The vibrations are calculated without spin–orbit coupling, which can shift them with such heavy atoms.", "The remaining notes are on the crystal's structure and ground state.", "The ground state's two gaps alone don't show whether spin–orbit coupling has inverted the bands.", "Without spin–orbit coupling, the gap in r²SCAN+rVV10 of a compound of Pb, Bi or Po can be far wider than the real one, as it is in PbTe and Bi₂Te₃.", "With spin–orbit coupling a gap in r²SCAN+rVV10 is usually too narrow, unless the bands are inverted, so it needn't be nearer the real one than the gap without."], "structure": {"cell": {"a": 4.302, "c": 30.935}, "sites": [["Bi", "6c", 0, 0, 0.3931], ["Te", "6c", 0, 0, 0.2168], ["Se", "3a", 0, 0, 0]], "relaxed_in": "r²SCAN+rVV10", "starting_structure": "a calculated one from the Materials Project"}, "values": {"highest_mode_slope_cm-1_per_GPa": 2.3, "highest_mode_gruneisen_parameter": 0.4, "least_gruneisen_parameter_of_modes_from_50_cm-1": 0.1, "modes": [{"frequency_cm-1": 37, "symmetry": "Eg", "allowed_in": "Raman", "gruneisen_parameter": null, "slope_cm-1_per_GPa": null, "kinetic_energy_and_motion": "Bi 73%, Te 27%"}, {"frequency_cm-1": 62, "symmetry": "A1g", "allowed_in": "Raman", "gruneisen_parameter": 1.7, "slope_cm-1_per_GPa": 3.8, "kinetic_energy_and_motion": "Bi 55%, Te 45%"}, {"frequency_cm-1": 74, "symmetry": "Eu", "allowed_in": "infrared", "gruneisen_parameter": 1.6, "slope_cm-1_per_GPa": 4.3, "kinetic_energy_and_motion": "Bi 42%, Se 33%, Te 26%; stretches Bi–Te"}, {"frequency_cm-1": 112, "symmetry": "Eg", "allowed_in": "Raman", "gruneisen_parameter": 0.8, "slope_cm-1_per_GPa": 3.5, "kinetic_energy_and_motion": "Te 73%, Bi 27%; stretches Bi–Te"}, {"frequency_cm-1": 120, "symmetry": "Eu", "allowed_in": "infrared", "gruneisen_parameter": 0.5, "slope_cm-1_per_GPa": 2.2, "kinetic_energy_and_motion": "Se 57%, Te 40%"}, {"frequency_cm-1": 134, "symmetry": "A2u", "allowed_in": "infrared", "gruneisen_parameter": 0.2, "slope_cm-1_per_GPa": 1.2, "kinetic_energy_and_motion": "Se 83%, Te 17%"}, {"frequency_cm-1": 145, "symmetry": "A2u", "allowed_in": "infrared", "gruneisen_parameter": 0.1, "slope_cm-1_per_GPa": 0.8, "kinetic_energy_and_motion": "Te 49%, Bi 44%; stretches Bi–Te"}, {"frequency_cm-1": 155, "symmetry": "A1g", "allowed_in": "Raman", "gruneisen_parameter": 0.4, "slope_cm-1_per_GPa": 2.3, "kinetic_energy_and_motion": "Te 55%, Bi 45%; stretches Bi–Te"}], "bulk_modulus_GPa": 28, "percent_change_of_axes_for_1_percent_of_volume": {"a": 0.17, "c": 0.67}}, "measured": ["Measured on Bi2Te2Se (alloy, R-3m): bulk modulus 38.3 GPa (synchrotron powder diffraction)."], "ground_state": {"method": "r²SCAN+rVV10", "program": "dft", "energy_above_hull_meV_per_atom": 0, "magnetic_order": "none"}, "notes_on_the_results": {"notes": ["A separate calculation of its harmonic spectrum, by frozen waves, found no imaginary mode at its own wavevectors."]}, "run_times": {"this_property": ["r²SCAN+rVV10 relaxation in a fixed cell, 7 runs (5 atoms, 338 k-points): from 5 s (1 step) to 17 s (4 steps) on 16 vCPUs (AMD EPYC), summing to 69 s.", "r²SCAN+rVV10 finite-difference Γ-point phonons with their ground state, 4 runs (5 atoms): from 80 s (338 k-points) to 1.9 min (968 k-points) on 16 vCPUs (AMD EPYC), summing to 6.9 min.", "Together these used 2.1 vCPU-hours."]}}